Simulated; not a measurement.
{"formula": "YSc2AlN", "space_group": "P4/mmm", "property": "orbital make-up of the electronic states", "method": {"name": "r²SCAN, with Löwdin's projections of the states", "program": "our DFT code", "known_error": "In our tests on 61 crystals, our DFT code and VASP agreed within 0.05 eV on a centre and 1 point on a share nine times in ten, but another choice of orbitals often changes a share by 10 to 60% of itself, and typically moves a centre by 0.1 eV, or by 0.3 for an early metal's d and 0.7 for a metal's p."}, "notes": ["Our DFT code projects the states on free atoms' orbitals, made orthogonal by Löwdin's method, and our own script averages over energy, so counts and shares are approximate.", "A shell's centre is the mean energy of the middle 80% of its filled states, over all its element's atoms, and its marks are the means around their 10% and 90% points. Its count includes its share of the bonds, so a formally empty shell has one too.", "What a shell has below the lowest energy that is counted, as in the 2s bands of N, O and F, is left out, so its count can be short.", "Energies are from the Fermi level, and states are counted down to −12 eV. A shell may have gaps between its marks, so its centre is a mean and needn't be a level. Weight in a distant band can pull a mark far out, and the centre too.", "Densities of states are of both spins, and are converged to about 5%, except beside narrow peaks and in dips. Those at the Fermi level are averaged over about 0.1 eV, so beside a steep edge they take in its tail.", "The rest of the states lies in shells that aren't named, such as most elements' outer s, or in no orbital, as between the atoms. Most metals' empty p shells aren't projected on, so their neighbours' counts and shares take in part of that weight.", "The d shells of Y and Sc are wide enough to take in part of the neighbours' states, so their weight in the filled states and at the Fermi level can be too high."], "values": {"filled_shells": {"Y 4d": {"electrons_per_atom": 2.1, "centre_eV": -2.49, "lower_mark_eV": -5.3, "upper_mark_eV": -0.5}, "Sc 3d": {"electrons_per_atom": 1.7, "centre_eV": -2.19, "lower_mark_eV": -5.0, "upper_mark_eV": -0.3}, "Al 3p": {"electrons_per_atom": 2.7, "centre_eV": -1.86, "lower_mark_eV": -3.5, "upper_mark_eV": -1.2}, "N 2p": {"electrons_per_atom": 4.2, "centre_eV": -4.3, "lower_mark_eV": -5.5, "upper_mark_eV": -3.2}}, "states_at_the_fermi_level_per_eV_per_atom": 0.47, "mean_states_per_eV_per_atom_in_ranges_from_the_fermi_level": {"−1.5 to 0 eV": 0.45, "−0.3 to 0 eV": 0.39, "0 to 0.3 eV": 0.55, "0 to 1.5 eV": 0.85}, "shares_at_the_fermi_level_percent": {"Sc 3d": 68, "Y 4d": 25, "N 2p": 1, "Al 3p": 1, "the rest": 5}, "states_at_the_fermi_level_per_eV_per_atom_of_its_element": {"Y 4d": 0.59, "Sc 3d": 0.8, "Al 3p": 0.015, "N 2p": 0.022}}, "structure": {"cell": {"a": 4.445, "c": 4.718}, "sites": [["Y", "1a", 0, 0, 0], ["Sc", "2e", 0, 0.5, 0.5], ["Al", "1c", 0.5, 0.5, 0], ["N", "1b", 0, 0, 0.5]], "relaxed_in": "r²SCAN", "starting_structure": "a calculated one from the Alexandria database"}, "ground_state": {"method": "r²SCAN", "program": "our DFT code", "energy_above_hull_meV_per_atom": 31, "magnetic_order": "none"}, "notes_on_the_results": {"notes": ["Within 1.5 eV of the Fermi level the density of states, per eV and atom and averaged over about 0.1 eV, is highest (1.31) at +1.10 eV. Within 1.5 eV of the Fermi level it is lowest (0.14) at −0.70 eV."]}, "run_times": {"this_property": ["Our DFT code, r²SCAN single point with density of states (5 atoms, 8×8×8 k-mesh, 3,150-point k-mesh for the density of states): 19 s on 4 vCPUs (AMD EPYC)."]}}